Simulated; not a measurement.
{"defect": "Si in place of Hf", "place": "4.5 Å into the orthorhombic Hf₀.₅Zr₀.₅O₂ from interface 1, orthorhombic Hf₀.₅Zr₀.₅O₂(100) under amorphous SiO₂", "stack": "orthorhombic Hf₀.₅Zr₀.₅O₂(100) on amorphous SiO₂", "series": ["Si on the Hf site of orthorhombic Hf₀.₅Zr₀.₅O₂ in a stack of orthorhombic Hf₀.₅Zr₀.₅O₂(100) on amorphous SiO₂, by its depth at interface 1, orthorhombic Hf₀.₅Zr₀.₅O₂(100) under amorphous SiO₂"], "model": "The clean cell has 261 atoms and is 11.3 × 11.3 Å in the plane. It repeats 13 Å of orthorhombic Hf₀.₅Zr₀.₅O₂ and 13 Å of amorphous SiO₂, with no vacuum. The periodic stack has 13 Å of orthorhombic Hf₀.₅Zr₀.₅O₂(100), at its own lattice, and 13 Å of amorphous SiO₂, with two abrupt interfaces and no hydrogen. The crystal's longest axis is normal to the interfaces, so it is polarised along them, and not across them. The glass was melted and quenched between the crystal's faces, with springs to keep the crystal whole, on the learned potential NEP89, and then annealed on the learned potential PET-MAD, while a restraint kept the layers from polarising along the normal. This one was chosen from 8 that r²SCAN relaxed, by their energies, gaps, built-in fields and odd coordinations. It was made with Hf, of which Zr then replaced half, in an ordered pattern. r²SCAN aged it by keeping whichever of 252 local disturbances lowered it, and relaxed its atoms and its period. It is one model of many possible local structures.", "method": "Plane-wave PAW DFT in our DFT code, with waves that fade out about a cutoff of 510 eV and end at 561, the one k-point (¼, ¼, ¼) and 0.01 eV of Gaussian smearing. The meta-GGA r²SCAN and the screened hybrid HSE06 each relaxed all the atoms, at a fixed lattice. The learned potential PET-MAD, which knows no charge, relaxed 79 starts near this site and proposed 23 forms. Rough neutral single points, and then the relaxed states' orbitals, suggested which charges could be stable with the Fermi level between about -0.3 and 5.8 eV on HSE06's scale below. No charge past ±4 was tried, nor past ±2 in a cell that differs from the clean one only by an O atom or an added H. r²SCAN relaxed the likeliest forms, and some that were built by rule, with the charge +2, +1, 0, −1 or −2. In each charge that it held, it also relaxed any new form among the lowest two that another learned potential found from those forms and 32 or more distortions. That search had two rounds, whose starts and forms are counted together, repeats included. The second had more and other distortions, and handed up to twice as many forms to r²SCAN. HSE06 relaxed the lowest of them and further starts, with the charge 0, −1 or −2. Each charge's lowest state was then solved again, in every functional, with a free spin and a search for lower electronic states. A charge counts only if it stays at the defect. Its periodic images are removed by this study's own solution of Komsa and Pasquarello's model, with a Gaussian charge and a fitted dipole between layers of calculated permittivity, lined up at the far atoms. As a check, HSE06 relaxed each state again in a cell of twice the area, without that search. A layer's band edges are calculated apart, in the same functional on a k-mesh, and lined up by the potential at its inner atoms. They are the bulk material's, and lack a thin layer's confinement, though a monolayer's are those of the lone sheet. A crystal's have r²SCAN's shift from spin–orbit coupling, which nothing else has, and a glass's lie in the tails of its bands. No energy has vibrations or temperature.", "known_errors": "Against 10 measured levels of dangling bonds at Si and SiC under SiO₂, HSE06 was 0.58 eV off on average (28% of the gap). That failed our check, as it did no better between like cases than predicting no change. On Si its +1/0 levels were on average 0.31 eV too low (28%), and its 0/−1 levels 0.13 eV too high (12%). On SiC those of a C adatom over a second-layer C, which may not be the measured centre, were 2.01 eV too high (62%). Against 46 measured levels of main-group defects in bulk crystals, placed in the middle of such stacks' channels, HSE06 gave a value for 43, and was 0.13 eV off on average (7% of the gap). That missed our marks, but beat predicting no change between like cases. Against 24 measured levels of transition metals placed likewise, HSE06 was 0.18 eV off on average (13% of the gap). That passed our check. Against 9 measured levels in insulators, which are less surely assigned, HSE06 gave a value for 7, and was 0.54 eV off on average (8% of the insulator's calculated gap), mostly too low. That missed our marks, but beat predicting no change between like cases. Against 36 measured valence offsets at insulators, HSE06 was 0.73 eV off on average (36% of their size), mostly too low. That missed our marks, but beat predicting no change between like cases. HSE06's isotropic hyperfine couplings were a median of 22% from 9 measured ones. That missed our marks, but beat predicting no change between like cases. A 4×4 k-mesh moved r²SCAN's formation energies of seven defects by up to 0.03 eV (about 1%) in a stack on Si that is 12 Å wide, and a Si vacancy's by 0.18 eV (about 5%) in one of 11 Å. The search for forms had one round unless the method says two, and it can miss a lower one, above all in a glass. After one round, a harder search put some charge over 0.1 eV lower in r²SCAN in 18 of 70 random defects, by 0.55 eV on average (19% of those formation energies) and up to 1.3. After two, a third round did so in 8 of 50 others, by 0.47 eV on average (23% of those formation energies) and up to 1.0. A state with fewer than two unpaired electrons had our DFT code's light search for lower electronic states, and its standard one lowered none of 180 such states. In 139 defects, VASP's r²SCAN levels on the same structures differed by 0.02 eV on average (0.8% of the first layer's HSE06 gap).", "conventions": "Edges, levels and orbitals count from each functional's own valence edge of orthorhombic Hf₀.₅Zr₀.₅O₂, where that layer comes nearest to the defect. A formation energy has the Fermi level there, and exchanges atoms with Si and hcp Hf. A solid element has its r²SCAN structure, a dense k-mesh, and no spin unless it's Cr, Mn, Fe, Co or Ni. A hybrid's energy for a metal is a doubtful zero, as the program often warned there of an unstable state, and its search lowered Co and Ni by 0.1 to 0.3 eV an atom. Atoms keep their numbers in the clean stack. The near atoms' places count from the defect's centre, with z across the layers. Each is at its periodic image nearest that, so a bond may cross the cell's edge. An IAO charge is an atom's charge in our DFT code's intrinsic atomic orbitals. A distortion includes any shift of whole layers against each other, which so small a cell can exaggerate.", "the_site_in_the_clean_stack_in_HSE06": {"atoms": [{"atom": "Hf37", "bonds_angstrom": ["O 2.070", "O 2.110", "O 2.110", "O 2.164", "O 2.190", "O 2.206", "O 2.243"], "iao_charge": 1.55}]}, "band_edges_eV": {"HSE06": {"orthorhombic Hf₀.₅Zr₀.₅O₂": {"valence": 0.0, "conduction": 5.57}, "amorphous SiO₂": {"valence": -0.63, "conduction": 6.84}}, "HISS": {"orthorhombic Hf₀.₅Zr₀.₅O₂": {"valence": 0.0, "conduction": 6.44}, "amorphous SiO₂": {"valence": -0.68, "conduction": 7.86}}, "TASK": {"orthorhombic Hf₀.₅Zr₀.₅O₂": {"valence": 0.0, "conduction": 5.2}, "amorphous SiO₂": {"valence": -0.63, "conduction": 7.87}}, "r²SCAN": {"orthorhombic Hf₀.₅Zr₀.₅O₂": {"valence": 0.0, "conduction": 4.45}, "amorphous SiO₂": {"valence": -0.55, "conduction": 5.82}}, "G₀W₀ from HSE06, in the bulk crystal, on HSE06's scale, with no like correction to the defect's levels": {"known_error": "G₀W₀'s edges aren't shown to be better than the hybrids'. It has no vertex terms or vibrations, its gap of Si is 1.41 eV, or 26% over the 1.12 measured at room temperature, and a start from r²SCAN made seven crystals' gaps 6 to 15% narrower.", "orthorhombic Hf₀.₅Zr₀.₅O₂": {"valence": -0.77, "conduction": 5.62}}}, "lowest held charges as the Fermi level rises through the gap of orthorhombic Hf₀.₅Zr₀.₅O₂": {"HSE06": ["0", "−2"], "HISS": ["0", "−2"], "TASK": ["0", "−2"], "r²SCAN": ["0", "−2"]}, "charge_transition_levels": [{"charges": "0/−1", "eV": {"HSE06": 5.18, "HISS": 5.89, "TASK": 4.84, "r²SCAN": 4.23}, "against orthorhombic Hf₀.₅Zr₀.₅O₂": {"in the gap": ["HSE06", "HISS", "TASK", "r²SCAN"]}, "in_HSE06": {"both_charges_can_be_the_lowest": false, "mass_weighted_distortion_angstrom_root_u": 5.5, "note": "The two charges differ in their bonds, so the distortion and any relaxation energy include that rebonding, which may have a barrier.", "from the edges of orthorhombic Hf₀.₅Zr₀.₅O₂, eV": {"over_valence": 5.18, "under_conduction": 0.39}, "from the edges of amorphous SiO₂, eV": {"over_valence": 5.81, "under_conduction": 1.66}, "at the fixed atoms of charge −1": {"vertical_level_eV": 2.61, "relaxation_energy_eV": 2.57}, "eV in a cell of twice the area": 5.16}}, {"charges": "0/−2", "eV": {"HSE06": 5.01, "HISS": 5.81, "TASK": 4.76, "r²SCAN": 4.17}, "against orthorhombic Hf₀.₅Zr₀.₅O₂": {"in the gap": ["HSE06", "HISS", "TASK", "r²SCAN"]}, "in_HSE06": {"both_charges_can_be_the_lowest": true, "mass_weighted_distortion_angstrom_root_u": 7.6, "note": "The two charges differ in their bonds, so the distortion and any relaxation energy include that rebonding, which may have a barrier.", "from the edges of orthorhombic Hf₀.₅Zr₀.₅O₂, eV": {"over_valence": 5.01, "under_conduction": 0.56}, "from the edges of amorphous SiO₂, eV": {"over_valence": 5.64, "under_conduction": 1.83}, "eV in a cell of twice the area": 5.02}}, {"charges": "−1/−2", "eV": {"HSE06": 4.84, "HISS": 5.73, "TASK": 4.69, "r²SCAN": 4.11}, "against orthorhombic Hf₀.₅Zr₀.₅O₂": {"in the gap": ["HSE06", "HISS", "TASK", "r²SCAN"]}, "in_HSE06": {"both_charges_can_be_the_lowest": false, "from the edges of orthorhombic Hf₀.₅Zr₀.₅O₂, eV": {"over_valence": 4.84, "under_conduction": 0.73}, "from the edges of amorphous SiO₂, eV": {"over_valence": 5.47, "under_conduction": 2.0}, "at the fixed atoms of charge −2": {"vertical_level_eV": 3.25, "relaxation_energy_eV": 1.59}, "eV in a cell of twice the area": 4.88}}], "U = E(q+1) + E(q−1) − 2E(q), in eV, by q": {"−1": {"HSE06": -0.34, "HISS": -0.16, "TASK": -0.14, "r²SCAN": -0.12}}, "charge_states": [{"charge": "0", "formation_energy_eV": {"HSE06": 4.35, "HISS": 4.59, "r²SCAN": 4.5}, "in_HSE06": {"net_spin_moment_mu_B": 0, "atoms": [{"atom": "Si262", "bonds_angstrom": {"O83": 1.616, "O98": 1.617, "O80": 1.631, "O51": 1.708}, "bond_angles_degrees": [97.4, 97.6, 98.3, 109.7, 112.1, 132.7], "iao_charge": 1.7}], "new_bonds_angstrom": {"O51–Si262": 1.71, "O80–Si262": 1.63, "O83–Si262": 1.62, "O98–Si262": 1.62}, "largest_move_of_a_host_atom_angstrom": {"within 5 Å": 0.35, "beyond": 0.16}, "included_correction_for_periodic_images_eV": -0.04, "near_atoms_angstrom": {"Si262": [0.0, 0.0, 0.0], "O83": [1.38, 0.83, -0.1], "O98": [-0.03, -0.97, 1.29], "O80": [-1.53, 0.33, -0.48], "O51": [0.35, -1.17, -1.19], "Zr31": [1.04, -2.69, 0.43], "O66": [-0.68, 2.7, -0.96], "Hf26": [2.25, -0.27, -1.97], "Zr22": [-1.48, -1.43, -2.31], "O59": [1.0, 1.1, -2.75], "O118": [-2.3, 0.48, 2.23], "O121": [1.02, 1.32, 2.99], "O79": [2.74, -2.02, -0.68], "Zr33": [-3.42, -0.23, 0.57], "O61": [-2.84, -1.96, -0.84], "O117": [2.41, -1.88, 1.88], "Hf28": [-2.36, 2.01, -1.85]}}, "change of HSE06's formation energy in a cell of twice the area, eV": 0.04, "higher_forms_without_the_electronic_search": {"HSE06": [{"eV_higher": 0.1, "net_spin_moment_mu_B": 0, "new_bonds_angstrom": {"Hf48–O250": 2.77, "O80–Si262": 1.68, "O83–Si262": 1.67, "O98–Si262": 1.68, "O107–Si262": 1.69}, "broken_bonds_angstrom": {"Hf48–O107": 3.18}}], "r²SCAN": [{"eV_higher": 0.13, "net_spin_moment_mu_B": 0, "new_bonds_angstrom": {"O80–Si262": 1.67, "O83–Si262": 1.66, "O98–Si262": 1.66, "O121–Si262": 1.72}, "broken_bonds_angstrom": {"Zr22–O80": 2.94}}, {"eV_higher": 0.28, "net_spin_moment_mu_B": 0, "new_bonds_angstrom": {"O80–Si262": 1.69, "O83–Si262": 1.63, "O98–Si262": 1.65, "O118–Si262": 1.71}, "broken_bonds_angstrom": {"Hf46–O98": 3.09}}, {"eV_higher": 0.31, "net_spin_moment_mu_B": 0, "new_bonds_angstrom": {"O80–Si262": 1.78, "O83–Si262": 1.75, "O98–Si262": 1.68, "O118–Si262": 1.9, "O121–Si262": 1.83}}, {"eV_higher": 0.52, "net_spin_moment_mu_B": 0, "new_bonds_angstrom": {"Zr31–O130": 2.63, "O51–Si262": 1.8, "O66–Si262": 1.87, "O80–Si262": 1.72, "O83–Si262": 1.69, "O98–Si262": 1.71}}, {"eV_higher": 0.58, "net_spin_moment_mu_B": 0, "new_bonds_angstrom": {"Zr42–O199": 2.38, "O80–Si262": 1.67, "O98–Si262": 1.66, "O118–Si262": 1.67, "O121–Si262": 1.71}, "broken_bonds_angstrom": {"Zr22–O80": 3.07}}]}}, {"charge": "−1", "formation_energy_eV": {"HSE06": 9.53, "HISS": 10.48, "r²SCAN": 8.73}, "in_HSE06": {"net_spin_moment_mu_B": 1, "atoms": [{"atom": "Si262", "bonds_angstrom": {"O98": 1.677, "O83": 1.687, "O80": 1.723}, "bond_angles_degrees": [99.8, 102.5, 121.0], "iao_charge": 1.26}], "new_bonds_angstrom": {"O80–Si262": 1.72, "O83–Si262": 1.69, "O98–Si262": 1.68}, "largest_move_of_a_host_atom_angstrom": {"within 5 Å": 0.35, "beyond": 0.14}, "hirshfeld_spins": {"Si262": 0.55}, "hyperfine_couplings_MHz": [{"atom": "Si262", "isotope": "Si-29", "isotropic": -1572.0, "principal_values": [-1690.2, -1513.5, -1512.5]}, {"atom": "O83", "isotope": "O-17", "isotropic": -70.5, "principal_values": [-91.7, -60.2, -59.5]}, {"atom": "O80", "isotope": "O-17", "isotropic": -59.0, "principal_values": [-76.0, -50.5, -50.3]}, {"atom": "O98", "isotope": "O-17", "isotropic": -38.4, "principal_values": [-51.7, -31.9, -31.6]}], "localised_orbitals": [{"eV": 3.16, "spin": "up", "filling": 1.0, "share_on_the_near_atoms": 0.92, "largest_shares": {"Si262": 0.5, "O83": 0.08}}], "included_correction_for_periodic_images_eV": 0.02, "near_atoms_angstrom": {"Si262": [-0.15, 0.53, 0.51], "O83": [1.41, 0.71, -0.11], "O80": [-1.49, 0.24, -0.52], "O98": [-0.06, -0.95, 1.3], "O51": [0.45, -1.5, -1.38], "Zr31": [1.0, -2.57, 0.36], "O66": [-0.67, 2.66, -0.94], "Hf26": [2.16, -0.32, -1.92], "Zr22": [-1.39, -1.41, -2.22], "O59": [0.97, 1.09, -2.76], "O118": [-2.26, 0.5, 2.2], "O121": [1.03, 1.33, 2.93], "Zr33": [-3.41, -0.25, 0.54], "O79": [2.8, -2.06, -0.68], "O61": [-2.83, -1.99, -0.83], "O117": [2.41, -1.86, 1.86], "Hf28": [-2.35, 1.97, -1.85]}}, "change of HSE06's formation energy in a cell of twice the area, eV": 0.03, "higher_forms_without_the_electronic_search": {"HSE06": [{"eV_higher": 0.04, "net_spin_moment_mu_B": 1, "new_bonds_angstrom": {"Zr22–O81": 2.75, "O51–Si262": 1.69, "O80–Si262": 1.63, "O83–Si262": 1.62, "O98–Si262": 1.63}, "broken_bonds_angstrom": {"Zr22–O80": 2.94}}], "r²SCAN": [{"eV_higher": 0.11, "net_spin_moment_mu_B": 1, "new_bonds_angstrom": {"O83–Si262": 1.67, "O98–Si262": 1.68, "O121–Si262": 1.74}}]}}, {"charge": "−2", "formation_energy_eV": {"HSE06": 14.37, "HISS": 16.22, "r²SCAN": 12.84}, "in_HSE06": {"net_spin_moment_mu_B": 0, "atoms": [{"atom": "Si262", "bonds_angstrom": {"O98": 1.771, "O83": 1.779, "O80": 1.902}, "bond_angles_degrees": [93.8, 95.0, 113.4], "iao_charge": 0.81}], "new_bonds_angstrom": {"O80–Si262": 1.9, "O83–Si262": 1.78, "O98–Si262": 1.77}, "largest_move_of_a_host_atom_angstrom": {"within 5 Å": 0.59, "beyond": 0.18}, "localised_orbitals": [{"eV": 3.65, "spin": "both", "filling": 1.0, "share_on_the_near_atoms": 0.9, "largest_shares": {"Si262": 0.49}}], "included_correction_for_periodic_images_eV": 0.07, "near_atoms_angstrom": {"Si262": [-0.1, 0.75, 0.62], "O98": [0.04, -0.86, 1.36], "O80": [-1.51, 0.24, -0.54], "O83": [1.51, 0.71, -0.14], "O51": [0.47, -1.51, -1.38], "Zr31": [0.99, -2.52, 0.39], "Hf26": [2.17, -0.31, -1.91], "Zr22": [-1.38, -1.38, -2.19], "O66": [-0.72, 2.74, -1.06], "O59": [0.98, 1.09, -2.78], "O118": [-2.29, 0.5, 2.24], "Zr33": [-3.37, -0.24, 0.53], "O79": [2.81, -2.06, -0.67], "O61": [-2.82, -2.01, -0.84], "Hf28": [-2.36, 1.94, -1.86], "O117": [2.44, -1.87, 1.87], "O121": [0.95, 1.31, 3.24]}}, "change of HSE06's formation energy in a cell of twice the area, eV": 0.07}], "to_add_to_HSE06's_formation_energies_eV": {"with Si from amorphous SiO₂ that is in equilibrium with the element O": 8.58}, "charges_tried_and_not_held": {"r²SCAN": {"+2": "a hole lay in the stack's own filled states, wholly or in part", "+1": "a hole lay in the stack's own filled states, wholly or in part"}}, "agreement_of_the_functionals": {"formation_energies_of_one_sign": "3 of 3"}, "run_times": ["r²SCAN relaxation in our DFT code, 19 runs (261 atoms): 128 to 1,504 s each on 16 vCPUs (AMD EPYC, AMD EPYC 9755, Intel Xeon, Intel Xeon 6975P-C).", "search of the defect's forms with the learned potential PET-MAD, 2 runs (261 atoms): 179 to 375 s each on 16 vCPUs (Intel Xeon).", "r²SCAN single point with a search for lower states in our DFT code, 4 runs (261 atoms): 239 to 644 s each on 16 vCPUs (AMD EPYC, Intel Xeon).", "r²SCAN rough single points on the proposed forms in our DFT code, 7 runs (261 atoms): 64 to 270 s each on 16 vCPUs (AMD EPYC, AMD EPYC 9755, Intel Xeon).", "relaxations with a learned potential, and not DFT, 6 runs (261 atoms): 5 to 23 s each on one shared H100.", "HSE06 relaxation in our DFT code, 4 runs (261 atoms): 552 to 1,262 s each on 16 vCPUs (AMD EPYC, AMD EPYC 9755, Intel Xeon 6975P-C).", "HSE06 single point with a search for lower states in our DFT code (261 atoms): 51 s on one H200.", "HSE06 relaxation in our DFT code, 2 runs (261 atoms): 903 to 1,457 s each on 32 vCPUs (AMD EPYC, AMD EPYC 9755).", "HSE06 single point with a search for lower states in our DFT code, 5 runs (261 atoms): 856 to 1,811 s each on 32 vCPUs (AMD EPYC, Intel Xeon).", "HISS single point with a search for lower states in our DFT code, 3 runs (261 atoms): 1,970 to 2,951 s each on 32 vCPUs (AMD EPYC, Intel Xeon).", "HISS single point with a search for lower states in our DFT code (261 atoms): 76 s on one H100.", "TASK single point with a search for lower states in our DFT code, 4 runs (261 atoms): 261 to 1,059 s each on 16 vCPUs (AMD EPYC, Intel Xeon).", "HSE06 relaxation in our DFT code (522 atoms): 51 s on one H200.", "HSE06 relaxation in our DFT code, 3 runs (522 atoms): 45 to 128 s each on one H100."]}